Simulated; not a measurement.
{"formula": "Sr2Pd6AuGe", "space_group": "C2/m", "property": "Mössbauer parameters", "of": {"nucleus": "197Au"}, "method": {"name": "r²SCAN", "program": "dft", "known_error": "Those of linear gold(I) were 11 to 38% too small, and those of square-planar gold(III) up to 1.9 mm/s off, most of all where the measured one is near zero."}, "notes": ["Spin–orbit coupling is left out, which can move the gradients at and beside Au. In our tests it moved some heavy elements' by next to nothing, and Bi's in Bi₂Se₃ by over half.", "The line was fitted to shifts from −1.47 to +2.45 mm/s, so one outside that range may be further off."], "values": {"sites": {"Au": {"isomer_shift_mm_per_s": null, "quadrupole_splitting_mm_per_s": -3.55, "Vzz_1e21_V_per_m2": -33.1, "asymmetry": 0.25, "Vzz_axis": "at 36° to its shortest bond (to Pd)"}}}, "structure": {"cell": {"a": 11.967, "b": 5.454, "c": 8.685, "beta": 132.12}, "sites": [["Sr", "4i", 0.2669, 0, 0.7993], ["Pd", "4i", 0.2515, 0, 0.4104], ["Pd", "8j", -0.0005, 0.2468, 0.73], ["Au", "2a", 0, 0, 0], ["Ge", "2d", 0, 0.5, 0.5]], "relaxed_in": "r²SCAN", "starting_structure": "a calculated one from the Alexandria database"}, "ground_state": {"method": "r²SCAN", "program": "dft", "energy_above_hull_meV_per_atom": 73, "magnetic_order": "none"}, "notes_on_the_results": {"notes": ["The parameters are for atoms at rest. Velocities are for the γ ray of 77.3 keV. The splitting has the sign of eQVzz, for the ground level's tabulated quadrupole moment Q of +547 mb (Stone, IAEA, INDC(NDS)-0833, 2021).", "At Au the isomer shift comes out as +4.35 mm/s.", "By Löwdin's projections in the DFT code, Au's d orbitals hold 9.68 electrons, and dxy + dx²−y² − (dxz + dyz)/2 − dz² is +0.06, with z along the axis of Vzz. These counts move charge from anions to cations, so they compare only between sites with like neighbours, and to about 0.03 electron. A positive imbalance makes Vzz more positive, but uneven p orbitals, which aren't counted, often outweigh it.", "The isomer shift is against a source in Pt, from the density at the nucleus by a straight line that is fitted to the measured shifts of 12 sites. It misses those by nearly a fifth of their range, so the shift isn't given as a value."]}, "run_times": {"this_property": ["r²SCAN single point with electric field gradients (10 atoms, 2,025 k-points): 1.9 min on 16 vCPUs (Intel Xeon).", "r²SCAN single point with electric field gradients on a coarser k-mesh as a check (10 atoms, 900 k-points): 2.3 min on 4 vCPUs (Intel Xeon).", "r²SCAN single point (10 atoms, 486 k-points): 16 s on 16 vCPUs (AMD EPYC).", "Together these used 43 vCPU-minutes."]}}